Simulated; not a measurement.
{"formula": "Na3Tm3TeSe8", "space_group": "R-3m", "property": "effective masses", "method": {"name": "r²SCAN+rVV10 without spin–orbit coupling or phonons, as the bare bands' conductivity masses, averaged over each edge's carriers at 300 K", "program": "Our DFT code and BoltzTraP2 26.3.1", "known_error": "We have no test with 4f electrons in the core, and in our tests against HSE06 with spin–orbit coupling, r²SCAN's mean masses were 8% off for the electrons of 12 semiconductors and 13% off for the holes of nine, which were mostly too light."}, "notes": ["A carrier's mass is the harmonic mean over directions.", "The distance to the next band is the least at one k-point, among the states within 0.1 eV of the edge.", "Spin–orbit coupling on its heavy atoms can change the masses markedly.", "Real 4f levels, which are left out, can lie within the gap, and then take the place of a band edge.", "Coordinates of k are in the reciprocal axes of the conventional cell.", "The remaining notes are on the crystal's structure and ground state.", "Tm is calculated as trivalent, with its 4f electrons held in the core, so their moment and levels are left out. Its PAW file is pslibrary's, regenerated with an added f projector that was set by agreement with VASP.", "Tm's empty 4f level may really lie below the conduction band, and narrow the gap.", "The gap in r²SCAN+rVV10 is typically 20 to 30% too narrow, by our tests.", "The ground state's values with spin–orbit coupling are our DFT code's without it, plus the changes that VASP finds in r²SCAN, since our DFT code can't add it with our PAW files that hold 4f electrons in the core."], "structure": {"cell": {"a": 8.077, "c": 20.594}, "sites": [["Na", "9d", 0.5, 0, 0.5], ["Tm", "9e", 0.5, 0, 0], ["Te", "3a", 0, 0, 0], ["Se", "6c", 0, 0, 0.2568], ["Se", "18h", 0.1662, 0.8338, 0.0766]], "relaxed_in": "r²SCAN+rVV10", "starting_structure": "a calculated one from the Alexandria database"}, "values": {"electron_mass_mₑ": 0.35, "electron_masses_by_direction_mₑ": {"in the ab plane": 0.29, "along c": 0.62}, "electron_density_of_states_mass_mₑ": 0.84, "effective_density_of_conduction_states_at_300_K_per_cm3": 1.9e+19, "conduction_bottom_at": "zone-boundary point k = (0.5, 0, 0.5)", "distance_to_the_next_conduction_band_eV": 1.04, "hole_mass_mₑ": 0.91, "hole_masses_by_direction_mₑ": {"in the ab plane": 0.68, "along c": 2.8}, "hole_density_of_states_mass_mₑ": 4.4, "effective_density_of_valence_states_at_300_K_per_cm3": 2.3e+20, "valence_top_at": "zone-boundary point k = (0, 0.5, 1)", "distance_to_the_next_valence_band_eV": 0.51}, "ground_state": {"method": "r²SCAN+rVV10", "program": "our DFT code", "energy_above_hull_meV_per_atom": 14, "magnetic_order_without_4f_moments": "none"}, "run_times": {"this_property": ["Our DFT code, r²SCAN+rVV10 single point with band energies, 2 runs (15 atoms, 3×3×3 k-mesh): 7 s (bands at 1 k-point) and 10 s (bands at 19 k-points) on 4 vCPUs (AMD EPYC).", "Our DFT code, r²SCAN+rVV10 single point with band energies, 5 runs (15 atoms, 3×3×3 k-mesh): from 13 s (bands at 137 k-points) to 1.9 min (bands at 320 k-points) on 16 vCPUs, summing to 3.3 min.", "BoltzTraP2, band interpolation and Boltzmann transport (15 atoms, 4 bands, 630 irreducible k-points): 8 s on 4 vCPUs (AMD EPYC).", "Together these used 54 vCPU-minutes."]}}